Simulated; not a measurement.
{"formula": "Ba2PdZn4Ga3", "space_group": "P-4m2", "property": "plasma frequency and Fermi velocity", "method": {"name": "r²SCAN", "program": "The DFT code and BoltzTraP2 26.3.1", "known_error": "In our tests on 28 metals, its plasma frequencies missed the measured ones by 13% in the median and were mostly too high, most of all in the magnets Fe and FeSn, at 1.7 and 2.6 times the measured."}, "notes": ["BoltzTraP2 interpolated the bands from 616 irreducible k-points. The sums over the Fermi surface are at 300 K, without spin–orbit coupling. The plasma frequency is Drude's, unscreened. All electrons are taken to have one mean free path λ, which isn't calculated. Correlations that make electrons heavier are left out."], "structure": {"cell": {"a": 4.484, "c": 10.793}, "sites": [["Ba", "2g", 0, 0.5, 0.2471], ["Pd", "1a", 0, 0, 0], ["Zn", "1c", 0.5, 0.5, 0.5], ["Zn", "1d", 0, 0, 0.5], ["Zn", "2g", 0, 0.5, 0.8802], ["Ga", "1b", 0.5, 0.5, 0], ["Ga", "2g", 0, 0.5, 0.6267]], "relaxed_in": "r²SCAN", "starting_structure": "a calculated one from the Alexandria database"}, "values": {"plasma_frequency_eV": 4.28, "rms_fermi_velocity_1e5_m_per_s": 5.86, "resistivity_times_mean_free_path_1e-16_ohm_m2": 16.7, "lowest_plasma_frequency_eV": 2.98, "highest_plasma_frequency_eV": 4.8, "resistivity_times_mean_free_path_along_best_axis_1e-16_ohm_m2": 13.3, "resistivity_times_mean_free_path_along_worst_axis_1e-16_ohm_m2": 33.6}, "ground_state": {"method": "r²SCAN", "program": "dft", "energy_above_hull_meV_per_atom": 63, "magnetic_order": "none"}, "notes_on_the_results": {"notes": ["The plasma frequency is 4.80 eV in the ab plane and 2.98 along c, with a root mean square of 4.28. On their own k-mesh, these sums have 0.44 states per eV and atom at the Fermi level.", "The resistivity times λ is 13.3 × 10⁻¹⁶ Ω m² in the ab plane and 33.6 along c, with a harmonic mean of 16.7."]}, "run_times": {"this_property": ["r²SCAN single point with band energies (10 atoms, 196 k-points, bands at 50 k-points): 26 s on 4 vCPUs (AMD EPYC).", "r²SCAN single point with band energies, 6 runs (10 atoms, 196 k-points): from 15 s (bands at 105 k-points) to 39 s (bands at 320 k-points) on 16 vCPUs (AMD EPYC), summing to 2.8 min.", "BoltzTraP2, band interpolation and Boltzmann transport, 4 runs (10 atoms, 6 bands): from 9 s (50 irreducible k-points) to 15 s (616 irreducible k-points) on 4 vCPUs (AMD EPYC), summing to 47 s.", "Together these used 49 vCPU-minutes."]}}